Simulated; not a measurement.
{"formula": "InGaF4", "space_group": "C2/c", "property": "one free layer's structure and bands, and the energy to peel it off the crystal", "method": {"name": "r²SCAN+rVV10, with HSE06 for the gap that is marked so", "program": "dft", "known_error": "In our tests its exfoliation energies lay within the wide scatter of measurements for three crystals and 35% under the one measurement for a fourth, the gaps of 11 monolayers were on average a fifth narrower than tunnelling spectra give on a substrate (which itself narrows them), and the ionisation energies of three dichalcogenides were within 0.15 eV of the usual values on a substrate, so that with the narrow gaps their affinities came out 0.4 to 0.6 eV too large, while wide-gap BN's ionisation energy was 1.5 eV too small. Those tests were all without HSE06."}, "notes": ["Here k is in the reciprocal vectors of the layer's cell.", "The layer's values leave out spin–orbit coupling.", "The layer was relaxed with about 14 Å of vacuum between its images, keeping its symmetry, and wasn't tested for distortions or unstable vibrations. Its cell is converged to about 0.3% by its stress, with any steps made between relaxations in fixed cells.", "The space group and the ground state are the bulk crystal's, as are the sizes of the errors in the later notes, though their warnings about the method hold for the layer too.", "The remaining notes are on the crystal's structure and ground state.", "The gap of a halide in r²SCAN+rVV10 is typically 25 to 35% too narrow, by our tests."], "caution": "Some of these results are doubtful; see the notes after them.", "values": {"exfoliation_energy_meV_per_Å2": 7.1, "exfoliation_energy_meV_per_atom": 22, "exfoliation_energy_from_a_better_stacking_meV_per_Å2": 11.4, "layer_band_gap_eV": 3.88, "layer_gap_is_direct": true, "layer_valence_top_at": "k = (0, 0.5)", "layer_conduction_bottom_at": "k = (0, 0.5)", "layer_band_gap_hse06_eV": 4.44, "layer_ionisation_energy_eV": 6.36, "layer_electron_affinity_eV": 2.48, "layer_magnetic_order": "none", "layer_thickness_between_outermost_nuclei_Å": 3.04, "layer_strain_when_freed_percent": {"least": -2.1, "greatest": 2.1}, "layer_spacing_in_the_crystal_Å": 5.9, "shortest_contact_between_layers_Å": 3.47}, "structure": {"free_layer": {"layer_group_in_its_standard_setting": "p112/a", "cell": {"a": 5.855, "b": 7.011, "gamma": 114.23}, "columns": ["element", "x", "y", "height_Å"], "atoms": [["In", 0.25, 0.0, -1.518], ["In", 0.75, 0.0, 1.518], ["Ga", 0.75, 0.5, -0.006], ["Ga", 0.25, 0.5, 0.006], ["F", 0.0032, 0.5048, -1.253], ["F", 0.4968, 0.4952, -1.253], ["F", 0.6071, 0.2098, -0.011], ["F", 0.8929, 0.7902, -0.011], ["F", 0.1071, 0.2098, 0.011], ["F", 0.3929, 0.7902, 0.011], ["F", 0.5032, 0.5048, 1.253], ["F", 0.9968, 0.4952, 1.253]], "relaxed_in": "r²SCAN+rVV10"}, "bulk_crystal": {"cell": {"a": 6.898, "b": 11.805, "c": 5.873, "beta": 112.34}, "sites": [["In", "4e", 0, 0.1294, 0.25], ["Ga", "4e", 0, 0.496, 0.25], ["F", "8f", 0.0044, 0.3939, 0.5088], ["F", "8f", 0.21, 0.007, 0.6207]], "relaxed_in": "r²SCAN+rVV10", "starting_structure": "a calculated one from the Alexandria database"}}, "ground_state": {"method": "r²SCAN+rVV10", "program": "dft", "energy_above_hull_meV_per_atom": 62, "magnetic_order": "none"}, "notes_on_the_results": {"notes": ["By an estimate from runs of rigid layers, the crystal would gain 4.3 meV/Å² by sliding its layers to another stacking.", "Where the edges lie is less sure than the gap, since other valleys may come close.", "In HSE06, by the DFT code, at the same positions and without spin–orbit coupling, the layer's gap is 4.44 eV, direct or nearly so. The crystal's gap in HSE06 is 3.80 eV.", "The shortest contact between the crystal's layers is In–F, which may be partly a chemical bond, unlike those in the van der Waals crystals of our tests.", "The remaining notes are on the crystal's structure and ground state.", "Another structure of this formula, one from OQMD in space group C2/c too but with its atoms arranged differently, lies 60 meV per atom below the crystal."]}, "run_times": {"this_property": ["r²SCAN+rVV10 single point, 13 runs (12 atoms): from 11 s to 25 s (both of those: 80 k-points) on 4 vCPUs (AMD EPYC), summing to 3.4 min.", "r²SCAN+rVV10 single point, 30 runs (12 atoms, 80 k-points): 5 to 11 s each on 16 vCPUs (AMD EPYC), summing to 3.5 min.", "r²SCAN+rVV10 relaxation in a fixed cell, 10 runs (12 atoms, 16 k-points, cell with vacuum): from 7 s (3 steps) to 14 s (4 steps) on 16 vCPUs (AMD EPYC), summing to 95 s.", "r²SCAN+rVV10 single point with band energies, 2 runs (12 atoms, 16 k-points, cell with vacuum): 8 s (bands at 15 k-points) and 12 s (bands at 51 k-points) on 16 vCPUs (AMD EPYC).", "HSE06 single point with band energies, 2 runs (12 atoms): 11 s (10 k-points, bands at 1 k-point, cell with vacuum) and 13 s (24 k-points, bands at 2 k-points) on 16 vCPUs (AMD EPYC).", "Together these used 1.8 vCPU-hours."]}}